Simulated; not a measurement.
{"formula": "Ba6S5F", "space_group": "C2/m", "property": "optical response and colour of a metal", "method": {"name": "r²SCAN+rVV10", "program": "dft", "known_error": "In our tests on 21 metals, its reflectance near 633 nm missed the measured one by 4 percentage points in the median, but by 19 to 28 in copper, TiN and AuAl₂, and in an earlier test by 38 in VN."}, "notes": ["The spectrum is that of independent particles, without local fields or spin–orbit coupling. The free electrons' damping isn't calculated, but taken as 0.1 eV. The transitions between bands are smeared by 0.1 eV, and their lifetimes, which would smooth peaks and dips, are left out.", "A reflectance is a flat surface's at normal incidence, and the colour is that of its mirror reflection in daylight. They and ε are means over polarisations. The film is free-standing and has that mean ε, and the sunlight is AM1.5G. The sphere is far smaller than the wavelength, and a value for a range is a mean over photon energy.", "The lowest plasmon is taken as the first energy at which ε₁ rises through zero with an ε₂ under 2, or under 5 if that zero is sharp. The strongest peak of energy loss can lie far higher."], "structure": {"cell": {"a": 7.675, "b": 13.299, "c": 7.686, "beta": 109.51}, "sites": [["Ba", "4i", 0.2539, 0, 0.7484], ["Ba", "8j", 0.2469, 0.3356, 0.7478], ["S", "2a", 0, 0, 0], ["S", "4g", 0, 0.3308, 0], ["S", "4h", 0, 0.1663, 0.5], ["F", "2d", 0, 0.5, 0.5]], "relaxed_in": "r²SCAN+rVV10", "starting_structure": "a calculated one from the Alexandria database"}, "values": {"unscreened_plasma_energy_of_free_electrons_eV": 2.43, "least_unscreened_plasma_energy_over_polarisations_eV": 2.31, "polarisation_of_plasmon_and_onset": "in the direction in which the crystal conducts best", "lowest_plasmon_eV": 1.22, "interband_onset_eV": 3.37, "width_of_clear_window_above_plasmon_eV": 2.15, "reflectance_percent": {"450 nm": 12, "550 nm": 9, "633 nm": 7, "650 nm": 6}, "permittivity_at_633_nm": {"ε1": 2.9, "ε2": 0.18}, "interband_ε2": {"0.5 eV": 1.1, "0.75 eV": 0.35, "1 eV": 0.19, "1.25 eV": 0.14, "1.5 eV": 0.13, "2 eV": 0.09, "3 eV": 0.05, "5 eV": 3.0}, "colour_CIELAB": {"L*": 36, "a*": -2, "b*": -10, "C*": 10}, "sunlight_absorbed_by_an_opaque_piece_percent": 76, "daylight_through_a_10_nm_film_percent": 97, "width_of_hyperbolic_range_eV": 0.0, "absorption_of_a_small_sphere_in_water_um2_per_um3": {"400 to 700 nm": 0.63, "700 to 1350 nm": 13}, "mean_interband_ε2_from_800_to_2500_nm": 0.29}, "ground_state": {"method": "r²SCAN+rVV10", "program": "dft", "energy_above_hull_meV_per_atom": 53, "magnetic_order": "none"}, "notes_on_the_results": {"notes": ["The free electrons' plasma energy is 2.43 eV (2.6 at 48° from a, 2.4 at 28° from c and 2.3 along b). The plasmon is given for light polarised in the direction in which the crystal conducts best. With the transitions between bands, the lowest plasmon lies at 1.22 eV, where that polarisation's ε₁ rises through zero and ε₂, with the free electrons' part, is 0.46.", "Up to 8 eV, the mean ε₂ of the transitions between bands has a local peak of 6.5 at 7.0 eV. For light polarised in the direction in which the crystal conducts best, the ε₂ of the transitions between bands first reaches 1 at 3.37 eV. It stays under 1 from the plasmon up to 3.37 eV, which is a clear window of 2.15 eV.", "Between 0.5 and 5 eV, a small sphere of it in water absorbs with its most prominent peak at 0.93 eV, where its cross-section for each volume is 102 μm² per μm³ and ε is −3.3 + 0.86i. The sphere's plasmon needs ε₁ near −3.5 and a small ε₂.", "From 7.70 eV to 7.79 eV, ε₁ is negative for one polarisation and positive for another. But to count as hyperbolic it has to be larger in size than ε₂ in both, and no such range is 0.05 eV wide. Within that stretch it comes nearest at 7.75 eV, where ε is −0.12 + 5.7i at 52° from a and 0.12 + 5.9i along b.", "The remaining notes are on the crystal's structure and ground state.", "The ground state's Fermi level lies about 0.6 eV above a gap of about 2.5 eV, with 1 electron between them for every 12 atoms."]}, "run_times": {"this_property": ["r²SCAN+rVV10 single point with independent-particle optics (12 atoms, 192 k-points, 48-point k-mesh for the optics, 181 bands, k·p interpolation between the k-points): 43 s on 16 vCPUs (AMD EPYC)."]}}